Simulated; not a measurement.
{"material": "amorphous SiO₂/largely crystalline HfO₂ with an oxide layer of Ag", "family": "dipole layers between amorphous silica and largely crystalline hafnia", "design": {"dopant": "Ag", "codopant": null, "share": 50}, "added_cations_1e14_per_cm2": {"Ag": 7.26}, "method": "Learned potentials made this structure. NEP89 quenched the two films, and PET-MAD relaxed them, and then, with every mass set to 25 u, melted the middle of the stack at 5000 K, held it at 3200 K for 4.5 ps, cooled it to 1400 K in 9 ps and then to 100 K, and relaxed it. r²SCAN at 500 eV (PAW, Γ point, dipole correction) then relaxed it for up to 12 steps, towards 0.12 eV/Å. Atoms tagged 0 stayed where the potentials put them, and those tagged 2 moved as one body. The undoped stacks' and crystalline oxides' values were calculated beforehand in the DFT code, with the same PAW files. A threshold shift is the vacuum step of a blank, which is the same stack with a layer of HfO₂, less this stack's.", "check_against_measurements": "This method missed its check: for six elements, differences between mean shifts were 0.32 V off, where 0.25 was allowed and predicting no change gives 0.44. That supports a large change's direction, and not its size. The other quantities are unchecked. No measured shift was compared for Ag.", "limits": "There is no silicon channel, gate metal or fixed charge, and the layer was put at the interface by hand. The potentials have no explicit long-range electrostatics. PET-MAD's energies favour large dipoles more than r²SCAN's do, so it probably exaggerates differences between layers. The slab's free faces can set its gap. The melt's height is fixed by an assumed volume for each oxide, which the added thickness mostly repeats.", "note": "This is one small glass. Its step scatters from glass to glass by 0.6 to 1.2 V, depending on the layer, so only the mean of many is a prediction. A state's shares are as the DFT code divides it among the atoms, and another division would give other shares.", "zero_of_the_shifts": "The blank only adds HfO₂ to HfO₂, which should shift nothing, yet its vacuum step lies 0.26 ± 0.05 V from that of the stack with no layer, for an unknown cause. So the zero of these shifts is unsure by about that much, and those from the blank were mostly more negative than the measured ones.", "threshold_shift_of_all_cells_V": {"mean": -0.943, "standard_error": 0.082, "cells": 121, "mean_from_the_stack_with_no_layer": -0.669}, "r2SCAN": {"vacuum_step_hafnia_less_silica_eV": 0.272, "slab_gap_eV": 1.131, "highest_filled_state_shares": {"Si": 0.0, "O": 0.41, "Hf": 0.05, "Ag": 0.54}, "lowest_empty_state_shares": {"Si": 0.12, "O": 0.43, "Hf": 0.02, "Ag": 0.44}, "threshold_shift_V": -1.745, "largest_force_left_eV_per_angstrom": 0.032, "dopants": {"Ag": {"effective_coordination_number": 2.87, "oxygen_bond_angstrom": 2.246, "share_of_its_oxygens_on_Si": 0.5, "share_of_its_oxygens_on_Hf": 0.81}}, "Si_O_Si_bridges": 43, "oxygens_on_one_Si": 9, "O_O_bonds": 0}, "structure_from_the_learned_potentials": {"cell_angstrom": [10.5, 10.5, 29.0], "elements": "Si Si O O O O O Si O O Si O O O Si O O O Si O O Si Si O O O O Si O O O O Si O Si O Si O Si O O O O O Si O Si Si Si O O Si Si O O O O O O Si O O O O O Si O Si Si O Si O O O O Hf O Hf Hf Hf O O O O O O Hf Hf Hf O O O Hf Hf Hf O O O O O Hf O O O O Hf Hf O O Hf O Hf O O O Hf Hf O O O Hf Hf O O Hf O Hf Hf O Hf O Hf O O O O O O O O O O O O O Ag Ag Ag Ag Ag Ag O O O Ag Ag", "tags": "000111010100000011001001000110110001111011011111100000000101101100010110222122122112112112122112112122221111222212121212121111222122111111112222111111111111", "positions_angstrom": [[7.484, 8.54, 6.45], [7.099, 0.85, 6.438], [1.597, 6.34, 6.108], [5.266, 4.438, 12.345], [3.864, 6.454, 11.381], [0.946, 10.45, 17.072], [4.735, 9.194, 9.116], [2.574, 7.461, 11.428], [6.748, 2.186, 5.572], [10.302, 0.564, 11.335], [2.865, 2.581, 6.575], [6.34, 3.605, 7.682], [8.898, 7.745, 6.496], [1.711, 3.65, 6.138], [1.023, 4.974, 6.749], [5.766, 0.5, 7.338], [1.343, 6.563, 14.696], [8.017, 4.597, 12.109], [5.43, 6.338, 6.213], [4.28, 2.982, 5.935], [6.725, 2.525, 11.195], [6.027, 9.98, 8.589], [9.657, 0.68, 8.269], [10.134, 3.036, 11.626], [5.428, 6.012, 7.828], [2.886, 7.628, 8.064], [1.308, 4.886, 8.351], [3.767, 4.897, 11.833], [1.434, 6.56, 10.637], [9.919, 5.189, 6.557], [6.646, 0.248, 9.897], [10.496, 5.422, 12.679], [6.574, 5.019, 8.465], [10.076, 2.051, 9.063], [5.82, 3.424, 6.142], [1.821, 1.972, 10.442], [10.154, 0.35, 16.168], [2.618, 4.814, 13.021], [1.178, 5.178, 13.781], [6.456, 7.503, 5.784], [4.416, 1.58, 10.268], [9.846, 5.094, 10.172], [7.07, 8.876, 7.998], [2.471, 7.99, 12.947], [6.603, 4.112, 11.452], [6.423, 4.874, 10.044], [9.592, 4.566, 11.671], [5.827, 1.177, 10.984], [9.285, 9.931, 10.865], [3.097, 2.569, 8.174], [2.08, 8.963, 5.978], [1.762, 10.338, 6.809], [2.645, 7.499, 6.46], [8.332, 1.097, 7.458], [2.472, 10.2, 8.252], [7.482, 9.965, 5.638], [10.321, 6.966, 8.508], [2.64, 8.783, 10.491], [4.007, 6.961, 5.77], [0.574, 5.884, 9.453], [5.71, 0.465, 12.409], [2.395, 1.121, 6.054], [9.339, 9.917, 9.274], [3.404, 3.986, 10.533], [0.201, 0.15, 7.138], [9.241, 6.435, 7.387], [7.943, 5.784, 8.078], [0.233, 1.972, 10.586], [3.154, 8.936, 8.986], [8.576, 8.991, 11.841], [3.198, 2.543, 9.796], [5.884, 4.93, 5.486], [5.587, 4.103, 21.498], [5.59, 7.604, 21.491], [8.115, 0.61, 21.692], [0.316, 7.582, 19.275], [8.112, 7.608, 21.689], [4.331, 0.604, 23.075], [2.675, 9.743, 17.925], [9.581, 4.106, 23.087], [2.861, 7.6, 21.682], [3.616, 5.841, 16.209], [1.738, 9.096, 19.659], [0.34, 0.616, 21.494], [9.505, 7.299, 17.575], [1.608, 5.762, 19.84], [4.332, 4.102, 23.081], [5.459, 0.401, 19.277], [0.171, 5.991, 16.34], [5.621, 2.356, 23.455], [8.985, 9.65, 16.224], [0.336, 4.104, 21.504], [9.581, 7.607, 23.076], [8.148, 5.686, 18.221], [2.81, 5.492, 18.062], [3.181, 2.35, 23.51], [6.792, 9.312, 19.853], [0.554, 4.266, 14.925], [0.372, 9.358, 23.438], [6.956, 0.412, 17.857], [1.749, 9.354, 21.971], [0.339, 7.602, 21.493], [2.865, 0.607, 21.684], [3.182, 9.352, 23.496], [3.755, 3.766, 18.388], [7.625, 2.387, 17.585], [5.37, 4.19, 19.367], [8.719, 5.4, 16.187], [8.431, 5.862, 23.509], [9.584, 0.608, 23.078], [5.592, 0.614, 21.496], [1.745, 2.354, 21.984], [6.896, 2.674, 15.743], [5.62, 9.355, 23.443], [1.346, 2.538, 19.885], [6.997, 5.856, 21.98], [0.227, 4.084, 19.434], [8.112, 4.107, 21.701], [3.253, 8.937, 16.133], [3.182, 5.857, 23.506], [5.623, 7.577, 19.429], [7.0, 9.358, 21.979], [0.936, 4.618, 17.565], [9.564, 5.908, 19.637], [8.151, 9.111, 17.985], [6.362, 2.319, 19.563], [4.33, 7.601, 23.07], [1.744, 5.851, 21.983], [8.434, 9.357, 23.507], [3.376, 7.416, 14.981], [0.371, 5.858, 23.454], [6.997, 2.358, 21.986], [1.527, 7.18, 17.57], [6.797, 5.79, 19.882], [3.782, 0.83, 18.357], [5.259, 7.32, 14.373], [4.319, 6.091, 19.258], [6.938, 7.466, 17.877], [9.524, 9.197, 19.317], [10.468, 0.571, 14.603], [8.433, 2.356, 23.514], [5.62, 5.855, 23.447], [0.373, 2.354, 23.457], [2.861, 4.103, 21.698], [4.437, 9.002, 18.828], [5.651, 9.065, 13.335], [8.518, 9.515, 14.01], [5.205, 4.263, 15.785], [1.179, 9.58, 13.72], [0.13, 0.797, 19.208], [9.096, 3.102, 14.883], [8.909, 3.659, 18.603], [6.581, 4.3, 17.776], [9.386, 1.604, 16.907], [6.445, 1.468, 14.143], [7.029, 6.368, 15.151]]}, "structure_after_r2SCAN": {"cell_angstrom": [10.5, 10.5, 29.0], "elements": "Si Si O O O O O Si O O Si O O O Si O O O Si O O Si Si O O O O Si O O O O Si O Si O Si O Si O O O O O Si O Si Si Si O O Si Si O O O O O O Si O O O O O Si O Si Si O Si O O O O Hf O Hf Hf Hf O O O O O O Hf Hf Hf O O O Hf Hf Hf O O O O O Hf O O O O Hf Hf O O Hf O Hf O O O Hf Hf O O O Hf Hf O O Hf O Hf Hf O Hf O Hf O O O O O O O O O O O O O Ag Ag Ag Ag Ag Ag O O O Ag Ag", "tags": "000111010100000011001001000110110001111011011111100000000101101100010110222122122112112112122112112122221111222212121212121111222122111111112222111111111111", "positions_angstrom": [[7.484, 8.54, 6.45], [7.099, 0.85, 6.438], [1.597, 6.34, 6.108], [5.268, 4.393, 12.312], [3.904, 6.397, 11.232], [0.931, 9.797, 16.889], [4.735, 9.194, 9.116], [2.601, 7.374, 11.376], [6.748, 2.186, 5.572], [10.313, 0.517, 11.314], [2.865, 2.581, 6.575], [6.34, 3.605, 7.682], [8.898, 7.745, 6.496], [1.711, 3.65, 6.138], [1.023, 4.974, 6.749], [5.766, 0.5, 7.338], [1.341, 6.253, 14.651], [8.007, 4.524, 12.068], [5.43, 6.338, 6.213], [4.28, 2.982, 5.935], [6.666, 2.429, 11.252], [6.027, 9.98, 8.589], [9.657, 0.68, 8.269], [10.127, 2.993, 11.61], [5.428, 6.012, 7.828], [2.886, 7.628, 8.064], [1.308, 4.886, 8.351], [3.811, 4.855, 11.73], [1.432, 6.51, 10.606], [9.919, 5.189, 6.557], [6.675, 0.252, 9.857], [10.482, 5.396, 12.599], [6.574, 5.019, 8.465], [10.076, 2.051, 9.063], [5.82, 3.424, 6.142], [1.824, 1.952, 10.438], [10.108, -0.26, 16.07], [2.633, 4.73, 12.864], [1.182, 4.978, 13.628], [6.456, 7.503, 5.784], [4.397, 1.491, 10.228], [9.822, 5.04, 10.123], [7.07, 8.876, 7.998], [2.516, 7.765, 12.924], [6.595, 4.028, 11.44], [6.432, 4.792, 10.027], [9.57, 4.517, 11.628], [5.792, 1.079, 10.97], [9.38, 9.822, 10.838], [3.097, 2.569, 8.174], [2.08, 8.963, 5.978], [1.762, 10.338, 6.809], [2.645, 7.499, 6.46], [8.332, 1.097, 7.458], [2.472, 10.2, 8.252], [7.482, 9.965, 5.638], [10.321, 6.966, 8.508], [2.632, 8.736, 10.487], [4.007, 6.961, 5.77], [0.55, 5.857, 9.445], [5.595, 0.2, 12.278], [2.395, 1.121, 6.054], [9.377, 9.902, 9.248], [3.471, 3.942, 10.436], [0.201, 0.15, 7.138], [9.241, 6.435, 7.387], [7.943, 5.784, 8.078], [0.237, 1.933, 10.584], [3.154, 8.936, 8.986], [8.705, 8.779, 11.722], [3.207, 2.488, 9.783], [5.884, 4.93, 5.486], [5.533, 3.397, 21.308], [5.535, 6.897, 21.301], [8.061, -0.097, 21.502], [0.26, 6.932, 19.129], [8.058, 6.902, 21.499], [4.277, -0.103, 22.885], [2.628, 9.173, 17.85], [9.526, 3.399, 22.897], [2.807, 6.894, 21.492], [3.644, 5.328, 16.052], [1.669, 8.45, 19.52], [0.286, -0.09, 21.304], [9.437, 6.674, 17.428], [1.573, 5.058, 19.641], [4.278, 3.395, 22.891], [5.434, -0.281, 19.122], [0.129, 5.441, 16.196], [5.566, 1.649, 23.265], [8.972, 9.014, 16.07], [0.282, 3.397, 21.314], [9.527, 6.9, 22.886], [8.099, 5.014, 18.052], [2.771, 4.845, 17.862], [3.127, 1.643, 23.32], [6.761, 8.605, 19.66], [0.596, 3.893, 14.622], [0.318, 8.652, 23.248], [6.902, -0.266, 17.676], [1.695, 8.648, 21.781], [0.284, 6.896, 21.303], [2.811, -0.1, 21.495], [3.128, 8.645, 23.306], [3.722, 3.128, 18.122], [7.579, 1.723, 17.475], [5.301, 3.521, 19.182], [8.677, 4.813, 15.988], [8.377, 5.155, 23.319], [9.53, -0.099, 22.889], [5.537, -0.093, 21.306], [1.691, 1.647, 21.794], [7.012, 2.084, 15.609], [5.566, 8.648, 23.253], [1.298, 1.854, 19.664], [6.943, 5.15, 21.79], [0.206, 3.411, 19.235], [8.058, 3.4, 21.511], [3.315, 8.43, 16.077], [3.128, 5.15, 23.317], [5.56, 6.902, 19.243], [6.945, 8.652, 21.789], [0.878, 3.995, 17.338], [9.522, 5.241, 19.455], [8.095, 8.435, 17.826], [6.332, 1.651, 19.39], [4.275, 6.894, 22.88], [1.69, 5.144, 21.793], [8.379, 8.65, 23.317], [3.42, 6.957, 14.907], [0.317, 5.152, 23.265], [6.942, 1.651, 21.796], [1.476, 6.557, 17.433], [6.74, 5.112, 19.689], [3.754, 0.231, 18.27], [5.276, 6.964, 14.197], [4.258, 5.413, 19.087], [6.864, 6.794, 17.675], [9.455, 8.527, 19.167], [10.35, 0.138, 14.518], [8.379, 1.65, 23.324], [5.566, 5.148, 23.257], [0.318, 1.647, 23.268], [2.807, 3.396, 21.508], [4.372, 8.36, 18.711], [5.612, 8.758, 13.197], [8.411, 9.012, 13.924], [5.27, 3.737, 15.603], [1.173, 9.257, 13.681], [-0.116, 0.177, 19.072], [9.257, 2.518, 14.802], [8.864, 3.026, 18.413], [6.522, 3.636, 17.606], [9.36, 0.946, 16.876], [6.441, 0.977, 14.035], [7.031, 5.955, 15.01]]}, "run_times": ["melt and quench of 2 cells with the learned potential PET-MAD, 64 runs (156 atoms): 2,082 to 5,046 s each on 4 vCPUs (AMD EPYC, Intel Xeon).", "r²SCAN relaxation, 124 runs (156 atoms): 103 to 966 s each on 16 vCPUs (AMD EPYC, Intel Xeon).", "HSE06 single point, 4 runs (156 atoms): 426 to 676 s each on 16 vCPUs (AMD EPYC, Intel Xeon)."]}